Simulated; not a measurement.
{"formula": "TlCaCdBr5", "space_group": "C2/c", "property": "relaxed structure and formation energy", "method": {"name": "r²SCAN+rVV10", "program": "our DFT code"}, "notes": ["A learned potential took the relaxation's first steps, and DFT finished it. No distortion of lower symmetry was looked for, except any that an order of spins or orbitals brings, so the crystal may be unstable against one.", "The values with spin–orbit coupling rest on a further run, with no atom moved. All the others leave it out. In our tests on six compounds, our DFT code and VASP differed by 0.01 eV per atom on average in the coupling's effect on the formation energy.", "The hull is built from a list of measured and predicted phases of these elements, in the same method. Most of those were relaxed by a learned potential and then loosely by DFT, which in a few left the potential's cell as it was.", "Without spin–orbit coupling, which lowers free atoms of Tl, Pb, Bi and Po, the cohesive energy is too high.", "A label such as Br1 counts that element's sites, in the structure's order.", "The formation energy is relative to hcp Tl, fcc Ca, hcp Cd and solid Br₂.", "Our list of phases has no other structure of this formula, so none was compared.", "Without spin–orbit coupling, the gap in r²SCAN+rVV10 of a halide of Tl or Pb is typically about 10% too narrow.", "With spin–orbit coupling a gap in r²SCAN+rVV10 is usually too narrow, so it needn't be nearer the real one than the gap without."], "values": {"formation_energy_eV_per_atom": -1.445, "energy_above_hull_meV_per_atom": 64, "cohesive_energy_eV_per_atom": 3.11, "band_gap_eV": 3.92, "gap_is_direct": false, "least_direct_gap_eV": 3.93, "density_g_per_cm3": 4.58, "volume_Å3_per_atom": 34.29, "magnetic_order": "none", "formation_energy_with_spin_orbit_eV_per_atom": -1.419, "band_gap_with_spin_orbit_eV": 3.81, "least_direct_gap_with_spin_orbit_eV": 3.85, "dimensions_of_bonding": 3, "is_polar": false, "nearest_neighbours_Å": {"Cd–Br": 2.6, "Ca–Br": 2.79, "Tl–Br": 3.2}, "neighbours": {"Tl": "5 Br (1 at 3.20, 2 at 3.27 and 2 at 3.48 Å) [2 more Br at 3.85 Å]", "Ca": "6 Br (2 at 2.79, 2 at 2.91 and 2 at 2.93 Å) [CaBr₆ octahedron, angles 81 to 99°]", "Cd": "4 Br (2 at 2.60 and 2 at 2.62 Å) [CdBr₄ tetrahedron, angles 99 to 117°]", "Br1": "2 Ca at 2.79 Å (132° apart) and 1 Tl at 3.20 Å", "Br2": "1 Cd at 2.60 Å, 1 Ca at 2.91 Å and 1 Tl at 3.27 Å", "Br3": "1 Cd at 2.62 Å, 1 Ca at 2.93 Å and 1 Tl at 3.48 Å"}, "lowest_mixture_of_other_formulas": [{"formula": "TlCaBr3", "space_group": "Cmcm", "share_of_atoms": 0.625, "formation_energy_eV_per_atom": -1.785, "structure_is_from": "the Materials Project"}, {"formula": "CdBr2", "space_group": "P6_3mc", "share_of_atoms": 0.375, "formation_energy_eV_per_atom": -1.048, "structure_is_from": "the Materials Project"}], "energy_above_that_mixture_meV_per_atom": 64}, "structure": {"cell": {"a": 9.311, "b": 12.475, "c": 10.175, "beta": 111.78}, "sites": [["Tl", "4e", 0, 0.3482, 0.25], ["Ca", "4a", 0, 0, 0], ["Cd", "4e", 0, 0.678, 0.25], ["Br", "4e", 0, 0.0918, 0.25], ["Br", "8f", 0.131, 0.2078, 0.6124], ["Br", "8f", 0.184, 0.4358, 0.9618]], "relaxed_in": "r²SCAN+rVV10", "before_relaxation": {"source": "a calculated one from the Alexandria database", "space_group": "C2/c", "cell": {"a": 9.628, "b": 12.798, "c": 10.561, "beta": 113.4}, "sites": [["Tl", "4e", 0, 0.3361, 0.25], ["Ca", "4a", 0, 0, 0], ["Cd", "4e", 0, 0.6797, 0.25], ["Br", "4e", 0, 0.0831, 0.25], ["Br", "8f", 0.1219, 0.2081, 0.6109], ["Br", "8f", 0.1838, 0.4439, 0.9458]]}}, "notes_on_the_results": {"notes": ["Through its 5 Br, Tl shares edges with 2 Ca and 1 Cd, and corners with 2 Ca and 2 Cd. Through its 6 Br, Ca shares edges with 2 Tl, and corners with 2 Tl, 2 Ca (Ca–Br–Ca 132°) and 4 Cd. Through its 4 Br, Cd shares an edge with 1 Tl, and corners with 2 Tl and 4 Ca.", "No moments survive from a start with parallel spins.", "The band gap is indirect, from Γ to a point near k = (0.2, 0, −0.17). At their nearest, the two edges' k-points lie 0.15 Å⁻¹ apart. The least direct gap lies at Γ. Here k is in the reciprocal axes of the conventional cell."], "on_the_method": {"known_error": "On compounds with a large volume per atom in our tests, it missed measured formation enthalpies by 0.06 eV per atom and volumes by 1.7% on average. Its competing phases and elements may have used any of our builds. Put on one zero, their energies agreed within 0.13 meV per atom in nine of ten, but about one magnetic run in fifty ended in another state."}}, "run_times": {"relaxation_and_ground_state": ["The learned potential PET-MAD, first guess at the structure, which DFT may not use (16 atoms): 20 s on 4 vCPUs (Intel Xeon).", "Our DFT code, r²SCAN+rVV10 single point (16 atoms, 18 k-points, spin-polarised): 7 s on 16 vCPUs (Intel Xeon).", "Our DFT code, r²SCAN+rVV10 single point (16 atoms, 16 k-points): 17 s on 4 vCPUs (Intel Xeon).", "Our DFT code, r²SCAN+rVV10 relaxation, 2 runs (16 atoms): 15 s (84 k-points, 2 steps) and 16 s (18 k-points, 7 steps) on 16 vCPUs (Intel Xeon).", "Our DFT code, r²SCAN+rVV10 single point with band energies, 4 runs (16 atoms, 3×3×3 k-mesh): from 6 s (bands at 10 k-points) to 16 s (bands at 51 k-points) on 16 vCPUs (Intel Xeon), summing to 39 s.", "Our DFT code, r²SCAN+rVV10+SOC single point with band energies, 2 runs (16 atoms, 16 k-points): 30 s (with a search for the band edges over many further k-points) and 34 s (bands at 13 k-points) on 16 vCPUs (Intel Xeon).", "Together these used 40 vCPU-minutes."]}}